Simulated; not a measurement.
{"formula": "C13H14AgF3N2O5S", "space_group": "P-1", "property": "relaxed structure and formation energy", "method": {"name": "r²SCAN+rVV10", "program": "dft", "known_error": "On molecular and organic crystals with hydrogen in our tests, none with a Hubbard U, it put 14 formation energies 0.1 eV per atom below their measured enthalpies, and made volumes 5% too small, on average. Its competing phases and elements may have used any of our builds. Put on one zero, their energies agreed within 0.13 meV per atom in nine of ten, but about one magnetic run in fifty ended in another state."}, "notes": ["The hull is built from a list of measured and predicted phases of these elements, in the same method. Most of those were relaxed by a learned potential and then loosely by DFT, which in a few left the potential's cell as it was.", "In our tests the cohesive energies of 22 transition metals missed by 0.4 eV per atom on average, and a compound carries its elements' errors in proportion.", "The formation energy leaves out zero-point energy, which matters with so much hydrogen.", "The cohesive energy is relative to free atoms, and not to free molecules.", "An organic compound can lie far above the hull and still keep, since its bonds change only over high barriers.", "The groups are judged by their atoms' distances, and leave out bonds to metals.", "A label such as C1 counts that element's sites, in the structure's order.", "The formation energy is relative to fcc Ag, graphite, O₂ molecules, N₂ molecules, H₂ molecules, orthorhombic S₈ and F₂ molecules.", "Our list of phases has no other structure of this formula, so none was compared.", "r²SCAN+rVV10 puts Cu's and Ag's filled d levels too high, so such a compound's gap is typically 0.6 to 1.1 eV too narrow, and can close."], "structure": {"cell": {"a": 7.048, "b": 10.819, "c": 11.719, "alpha": 70.52, "beta": 75.88, "gamma": 72.03}, "sites": [["Ag", "2i", 0.1761, 0.0204, 0.4018], ["C", "2i", 0.037, 0.7322, 0.9491], ["C", "2i", 0.0474, 0.1629, 0.1441], ["C", "2i", 0.0478, 0.7012, 0.7252], ["C", "2i", 0.113, 0.5749, 0.5821], ["C", "2i", 0.1342, 0.608, 0.9259], ["C", "2i", 0.1397, 0.5902, 0.8133], ["C", "2i", 0.2499, 0.1036, 0.722], ["C", "2i", 0.3571, 0.9213, 0.6331], ["C", "2i", 0.4289, 0.333, 0.3807], ["C", "2i", 0.4279, 0.2922, 0.2803], ["C", "2i", 0.4386, 0.7945, 0.0769], ["C", "2i", 0.4667, 0.8368, 0.727], ["C", "2i", 0.4599, 0.7571, 0.5302], ["O", "2i", 0.0383, 0.7009, 0.6127], ["O", "2i", 0.1929, 0.6515, 0.2251], ["O", "2i", 0.2453, 0.047, 0.6286], ["O", "2i", 0.2224, 0.8466, 0.2755], ["O", "2i", 0.4996, 0.6421, 0.2946], ["N", "2i", 0.0413, 0.1777, 0.2543], ["N", "2i", 0.3535, 0.8815, 0.5373], ["H", "2i", 0.029, 0.7469, 0.0373], ["H", "2i", 0.0318, 0.5008, 0.6448], ["H", "2i", 0.0835, 0.5991, 0.4892], ["H", "2i", 0.1224, 0.0627, 0.1338], ["H", "2i", 0.1592, 0.2071, 0.6979], ["H", "2i", 0.183, 0.0484, 0.8114], ["H", "2i", 0.2059, 0.5245, 0.996], ["H", "2i", 0.2173, 0.495, 0.7929], ["H", "2i", 0.2746, 0.5357, 0.585], ["H", "2i", 0.405, 0.1018, 0.7239], ["H", "2i", 0.35, 0.4338, 0.3874], ["H", "2i", 0.3453, 0.3615, 0.2075], ["H", "2i", 0.4645, 0.8704, 0.8044], ["H", "2i", 0.4522, 0.7305, 0.4504], ["S", "2i", 0.3249, 0.725, 0.2365], ["F", "2i", 0.2971, 0.8854, 0.0118], ["F", "2i", 0.4226, 0.1426, 0.9269], ["F", "2i", 0.4715, 0.303, 0.9796]], "relaxed_in": "r²SCAN+rVV10", "before_relaxation": {"source": "a measured one from the Crystallography Open Database", "space_group": "P-1", "cell": {"a": 7.358, "b": 10.734, "c": 11.897, "alpha": 70.01, "beta": 77.83, "gamma": 73.36}, "sites": [["Ag", "2i", 0.178, 0.0234, 0.4002], ["C", "2i", 0.0423, 0.7293, 0.9459], ["C", "2i", 0.0448, 0.1671, 0.1456], ["C", "2i", 0.0495, 0.6989, 0.7264], ["C", "2i", 0.1118, 0.5732, 0.5856], ["C", "2i", 0.1392, 0.6071, 0.9232], ["C", "2i", 0.1427, 0.5896, 0.8127], ["C", "2i", 0.2285, 0.1113, 0.7182], ["C", "2i", 0.3467, 0.9282, 0.6336], ["C", "2i", 0.436, 0.3221, 0.3755], ["C", "2i", 0.4379, 0.2786, 0.2778], ["C", "2i", 0.441, 0.7855, 0.0828], ["C", "2i", 0.4545, 0.8487, 0.727], ["C", "2i", 0.4548, 0.7636, 0.5357], ["O", "2i", 0.0382, 0.6992, 0.6148], ["O", "2i", 0.1972, 0.6585, 0.2309], ["O", "2i", 0.2315, 0.0526, 0.6261], ["O", "2i", 0.2549, 0.8521, 0.2681], ["O", "2i", 0.4955, 0.6403, 0.2994], ["N", "2i", 0.0407, 0.1807, 0.2548], ["N", "2i", 0.3467, 0.8869, 0.5395], ["H", "2i", 0.0365, 0.741, 0.0222], ["H", "2i", 0.0447, 0.5074, 0.6381], ["H", "2i", 0.0958, 0.5879, 0.5045], ["H", "2i", 0.1103, 0.0829, 0.1313], ["H", "2i", 0.1549, 0.2024, 0.6983], ["H", "2i", 0.1735, 0.0595, 0.7932], ["H", "2i", 0.2037, 0.5349, 0.984], ["H", "2i", 0.2064, 0.5059, 0.7969], ["H", "2i", 0.244, 0.5413, 0.5948], ["H", "2i", 0.3556, 0.1101, 0.7249], ["H", "2i", 0.3611, 0.4089, 0.3805], ["H", "2i", 0.365, 0.3364, 0.2143], ["H", "2i", 0.4541, 0.881, 0.7925], ["H", "2i", 0.4553, 0.7346, 0.4686], ["S", "2i", 0.3346, 0.7267, 0.2385], ["F", "2i", 0.3127, 0.8791, 0.0147], ["F", "2i", 0.4159, 0.1574, 0.9258], ["F", "2i", 0.4903, 0.3159, 0.9663]]}}, "values": {"formation_energy_eV_per_atom": -0.441, "energy_above_hull_meV_per_atom": 297, "cohesive_energy_eV_per_atom": 4.69, "band_gap_eV": 2.78, "gap_is_direct": false, "least_direct_gap_eV": 2.82, "density_g_per_cm3": 1.99, "volume_Å3_per_atom": 10.15, "magnetic_order": "none", "covalent_groups_of_non_metals_per_formula_unit": {"C6H7NO": 2, "CF3O3S": 1}, "dimensions_of_bonding": 0, "is_polar": false, "nearest_neighbours_Å": {"C–H": 1.08, "C–F": 1.34, "C–N": 1.34, "C–O": 1.34, "O–S": 1.45, "Ag–N": 2.14}, "neighbours": {"Ag": "2 N at 2.14 and 2.15 Å (170° apart), 3 O (1 at 2.66, 1 at 2.89 and 1 at 2.93 Å) and 1 Ag at 2.98 Å [1 more O at 3.39 Å]", "C1, C5, C6, C9, C10 and C12": "1 H at 1.08 Å and 2 C at 1.38 to 1.40 Å (C–C–C 118 to 120°)", "C2 and C13": "1 H at 1.08 Å, 1 N at 1.34 Å and 1 C at 1.38 Å (N–C–C 122°)", "C3 and C8": "1 O at 1.34 Å, 1 N at 1.34 Å and 1 C at 1.40 Å", "C4 and C7": "3 H at 1.09 Å and 1 O at 1.43 Å", "C11": "3 F at 1.34 Å and 1 S at 1.85 Å", "O1 and O3": "2 C at 1.34 to 1.43 Å (118° apart) and 1 Ag at 2.89 to 2.93 Å", "O2 and O5": "1 S at 1.45 Å", "O4": "1 S at 1.45 Å and 1 Ag at 2.66 Å (S–O–Ag 154°)", "N1 and N2": "2 C at 1.34 Å (119° apart) and 1 Ag at 2.14 to 2.15 Å", "H1, H2, H3, H4, H5, H6, H7, H8, H9, H10, H11, H12, H13 and H14": "1 C at 1.08 to 1.09 Å", "S": "3 O at 1.45 Å and 1 C at 1.85 Å", "F1, F2 and F3": "1 C at 1.34 Å"}, "shortest_distances_of_other_pairs_Å": {"Ag–C": 3.0}, "lowest_mixture_of_other_formulas": [{"formula": "C", "share_of_atoms": 0.301}, {"formula": "NH4HCO3", "space_group": "Pccn", "share_of_atoms": 0.299, "formation_energy_eV_per_atom": -0.965, "structure_is_from": "the Materials Project"}, {"formula": "NH4HF2", "space_group": "Pmna", "share_of_atoms": 0.171, "formation_energy_eV_per_atom": -1.183, "structure_is_from": "the Materials Project"}, {"formula": "(H3O)F", "space_group": "Pnma", "share_of_atoms": 0.171, "formation_energy_eV_per_atom": -1.363, "structure_is_from": "the Materials Project"}, {"formula": "AgS2", "space_group": "Pa-3", "share_of_atoms": 0.026, "formation_energy_eV_per_atom": -0.093, "structure_is_by_analogy": true}, {"formula": "Ag2S", "space_group": "P2_1/c", "share_of_atoms": 0.026, "formation_energy_eV_per_atom": -0.107, "structure_is_from": "the Materials Project"}, {"formula": "CO2", "space_group": "Pa-3", "share_of_atoms": 0.006, "formation_energy_eV_per_atom": -1.384, "structure_is_from": "the Materials Project"}], "energy_above_that_mixture_meV_per_atom": 297}, "measured": ["Measured at 150 K: a = 7.358 Å, b = 10.734 Å, c = 11.897 Å, α = 70.01°, β = 77.83° and γ = 73.36° (Dalton transactions, 2010; COD 7024223). The relaxed volume is 5.7% smaller. In the measured cell, the relaxed fractional coordinates put every atom but H within 0.26 Å of its measured place, and every H within 0.35 Å. A measured place of H is often rough, above all where it was found with X-rays, which hardly see H and put it too near the atom that it is bonded to."], "notes_on_the_results": {"notes": ["DFT reaches this structure both by itself and after a learned potential has taken the relaxation's first steps. No distortion of lower symmetry was looked for, except any that an order of spins or orbitals brings, so the crystal may be unstable against one.", "Its volume ends 6% smaller than in the measured structure from which it began. The calculation leaves out thermal and zero-point expansion.", "Through its 3 O and 2 N, Ag shares a corner with 1 S. Through its 3 O, S shares a corner with 1 Ag. That count leaves out C and F.", "The strongest bonds, judged by their lengths, form separate Ag₂C₂₄O₄N₄H₂₈ and CF₃SO₃ groups, and the shortest contact between those is O–H at 2.24 Å. Between atoms other than H it is Ag–O at 2.66 Å.", "No moments survive from a start with parallel spins.", "The band gap is indirect, from the zone-boundary point k = (0, 0.5, 0.5) to the zone-boundary point k = (0.5, 0.5, 0.5). The least direct gap lies at the zone-boundary point k = (0.5, 0, 0). Here k is in the reciprocal axes of the conventional cell."]}, "run_times": {"relaxation_and_ground_state": ["The learned potential PET-MAD, first guess at the structure, which DFT may not use (78 atoms): 37 s on 4 vCPUs (Intel Xeon).", "r²SCAN+rVV10 single point, 2 runs (78 atoms, 12 k-points, spin-polarised): 20 to 22 s each on 16 vCPUs (Intel Xeon).", "r²SCAN+rVV10 relaxation, 3 runs (78 atoms): from 50 s (60 k-points, 2 steps) to 74 s (12 k-points, 13 steps) on 16 vCPUs (Intel Xeon), summing to 3.0 min.", "r²SCAN+rVV10 single point with band energies, 3 runs (78 atoms, 18 k-points): from 21 s (bands at 15 k-points) to 66 s (bands at 84 k-points) on 16 vCPUs (Intel Xeon), summing to 2.2 min.", "Together these used 97 vCPU-minutes."]}}